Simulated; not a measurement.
{"formula": "Na2HgAuBr6", "space_group": "P1", "property": "orbital make-up of the electronic states", "method": {"name": "r²SCAN+rVV10, with Löwdin's projections of the states", "program": "our DFT code", "known_error": "In our tests on 61 crystals, our DFT code and VASP agreed within 0.05 eV on a centre and 1 point on a share nine times in ten, but another choice of orbitals often changes a share by 10 to 60% of itself, and typically moves a centre by 0.1 eV, or by 0.3 for an early metal's d and 0.7 for a metal's p."}, "notes": ["Our DFT code projects the states on free atoms' orbitals, made orthogonal by Löwdin's method, and our own script averages over energy, so counts and shares are approximate.", "A shell's centre is the mean energy of the middle 80% of its filled states, over all its element's atoms, and its marks are the means around their 10% and 90% points. Its count includes its share of the bonds, so a formally empty shell has one too.", "Energies are from the valence-band top, and states are counted down to −12 eV, or −17 for Hg 5d and Br 4p. A shell may have gaps between its marks, so its centre is a mean and needn't be a level. Weight in a distant band can pull a mark far out, and the centre too.", "The shares of the highest filled and the lowest empty state are means over any states that are degenerate with them. Those within 0.3 eV can differ, since a flatter band nearby can outweigh that state.", "The rest of the states lies in shells that aren't named, such as most elements' outer s, or in no orbital, as between the atoms. Most metals' empty p shells aren't projected on, so their neighbours' counts and shares take in part of that weight.", "These states are calculated without spin–orbit coupling, which would split Au 5d, Br 4p and Hg 5d.", "The remaining notes are on the crystal's structure and ground state.", "Without a U, the gap in r²SCAN+rVV10 of a compound with moments on an open d shell can be several times too narrow.", "r²SCAN+rVV10 can choose the wrong magnetic order, or give one to a crystal that really has none."], "structure": {"cell": {"a": 6.877, "b": 7.128, "c": 7.522, "alpha": 68.42, "beta": 64.76, "gamma": 65.22}, "sites": [["Na", "1a", 0, 0, 0], ["Na", "1a", 0.4607, 0.5268, 0.5152], ["Hg", "1a", 0.1678, 0.1908, 0.4411], ["Au", "1a", 0.6562, 0.6813, 0.959], ["Br", "1a", 0.0158, 0.7868, 0.7247], ["Br", "1a", 0.2805, 0.603, 0.1908], ["Br", "1a", 0.391, 0.1076, 0.6697], ["Br", "1a", 0.5828, 0.9001, 0.2035], ["Br", "1a", 0.7414, 0.4171, 0.7578], ["Br", "1a", 0.9124, 0.2785, 0.2442]], "relaxed_in": "r²SCAN+rVV10", "starting_structure": "a calculated one from the Alexandria database"}, "values": {"filled_shells": {"Hg 5d": {"electrons_per_atom": 9.9, "centre_eV": -6.76, "lower_mark_eV": -7.3, "upper_mark_eV": -5.6}, "Au 5d": {"electrons_per_atom": 9.4, "centre_eV": -3.53, "lower_mark_eV": -5.1, "upper_mark_eV": -1.5}, "Br 4p": {"electrons_per_atom": 5.5, "centre_eV": -2.53, "lower_mark_eV": -4.7, "upper_mark_eV": -1.4}}, "shares_within_0.3_eV_of_the_valence_band_top_percent": {"Br 4p": 68, "Au 5d": 28, "Hg 5d": 1, "the rest": 4}, "shares_within_0.3_eV_of_the_conduction_band_bottom_percent": {"Br 4p": 60, "Au 5d": 34, "Hg 5d": 1, "the rest": 5}, "shares_of_the_highest_filled_state_percent": {"Br 4p": 68, "Au 5d": 28, "Hg 5d": 1, "the rest": 3}, "shares_of_the_lowest_empty_state_percent": {"Br 4p": 59, "Au 5d": 32, "Hg 5d": 1, "the rest": 7}}, "ground_state": {"method": "r²SCAN+rVV10", "program": "our DFT code", "energy_above_hull_meV_per_atom": 63, "magnetic_order": "antiferromagnetic"}, "run_times": {"this_property": ["Our DFT code, r²SCAN+rVV10 single point with density of states (20 atoms, 75 k-points, 360-point k-mesh for the density of states, spin-polarised): 5.7 min on 16 vCPUs (Intel Xeon)."]}}